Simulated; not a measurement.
{"formula": "SrCa4O5", "space_group": "C2/m", "property": "Seebeck coefficient against doping and temperature", "of": {"carriers": "holes"}, "method": {"name": "Boltzmann equation at a constant relaxation time, on HSE06's bands with spin–orbit coupling, as our own script fitted them to its levels and r²SCAN's", "program": "The DFT code and BoltzTraP2 26.3.1"}, "notes": ["BoltzTraP2 interpolated the bands from 497 k-points that symmetry leaves distinct, and misses further points near the edges by about 3 meV.", "Each mass is that of one parabolic band with as many holes and the same conductivity or Seebeck coefficient.", "The values without an axis are for grains of all orientations side by side. In so low a symmetry the axes are the conductivity's principal ones, which are found anew at each doping and temperature.", "While one sign of carrier conducts, the coefficient depends on how the relaxation time changes with energy, and not on its length. The second set of values has scattering in proportion to the density of states, which in doped crystals missed measurements by more, nearly always falling short, and sometimes had the wrong sign.", "Doping only moves the Fermi level in the static crystal's bands, which is crude at 10²¹ per cm³. Phonon drag and polarons are left out, and whether the crystal can be so doped or so heated isn't calculated.", "The remaining notes are on the crystal's structure and ground state.", "The gap in r²SCAN is typically 20 to 30% too narrow, by our tests."], "caution": "Some of these results are doubtful; see the notes after them.", "structure": {"cell": {"a": 11.429, "b": 3.44, "c": 8.452, "beta": 119.49}, "sites": [["Sr", "2a", 0, 0, 0], ["Ca", "4i", 0.1979, 0, 0.7962], ["Ca", "4i", 0.399, 0, 0.5952], ["O", "2c", 0, 0, 0.5], ["O", "4i", 0.2039, 0, 0.3082], ["O", "4i", 0.3951, 0, 0.1074]], "relaxed_in": "r²SCAN", "starting_structure": "a calculated one from the Alexandria database"}, "values": {"net_doping_per_cm3": [1e+18, 1e+19, 1e+20, 1e+21], "seebeck_coefficient_microvolt_per_K": {"300 K": [638, 441, 254, 106], "600 K": [750, 552, 356, 175], "900 K": [810, 611, 414, 224]}, "seebeck_coefficient_with_scattering_by_density_of_states_microvolt_per_K": {"300 K": [547, 351, 173, 62], "600 K": [667, 469, 276, 110], "900 K": [730, 531, 335, 150]}, "seebeck_coefficient_by_axis_microvolt_per_K": {"best conducting": {"300 K": [636, 439, 251, 108], "600 K": [751, 553, 357, 181], "900 K": [817, 619, 421, 232]}, "second": {"300 K": [638, 441, 254, 106], "600 K": [755, 557, 361, 177], "900 K": [810, 611, 414, 224]}, "third": {"300 K": [640, 443, 256, 105], "600 K": [744, 546, 350, 166], "900 K": [802, 604, 406, 216]}}, "conductivity_over_relaxation_time_1e18_per_ohm_m_s": {"300 K": [0.018, 0.18, 1.8, 18], "600 K": [0.017, 0.17, 1.7, 16], "900 K": [0.015, 0.15, 1.5, 14]}, "conductivity_over_relaxation_time_by_axis_1e18_per_ohm_m_s": {"best conducting": {"300 K": [0.019, 0.19, 1.8, 18], "600 K": [0.017, 0.17, 1.7, 17], "900 K": [0.015, 0.15, 1.5, 15]}, "second": {"300 K": [0.018, 0.18, 1.8, 18], "600 K": [0.017, 0.17, 1.7, 17], "900 K": [0.015, 0.15, 1.5, 14]}, "third": {"300 K": [0.018, 0.18, 1.8, 17], "600 K": [0.016, 0.16, 1.6, 15], "900 K": [0.014, 0.14, 1.4, 13]}}, "fermi_level_below_the_valence_band_top_eV": {"300 K": [-0.12, -0.06, 0.01, 0.11], "600 K": [-0.31, -0.19, -0.06, 0.08], "900 K": [-0.52, -0.34, -0.16, 0.03]}, "conductivity_mass_in_electron_masses": {"300 K": [1.6, 1.6, 1.6, 1.6], "600 K": [1.7, 1.7, 1.7, 1.7], "900 K": [1.9, 1.9, 1.9, 2.0]}, "seebeck_mass_in_electron_masses": {"300 K": [3.1, 3.1, 3.3, 3.9], "600 K": [3.7, 3.7, 3.7, 3.8], "900 K": [3.9, 3.9, 3.9, 3.9]}, "highest_power_factor_over_relaxation_time_1e10_W_per_m_K2_s": {"300 K": 20, "600 K": 50, "900 K": 70}, "doping_at_that_power_factor_per_cm3": {"300 K": 1e+21, "600 K": 1e+21, "900 K": 1e+21}, "seebeck_coefficient_at_that_power_factor_microvolt_per_K": {"300 K": 106, "600 K": 175, "900 K": 224}, "gap_of_these_bands_eV": 5.14}, "ground_state": {"method": "r²SCAN", "program": "dft", "energy_above_hull_meV_per_atom": 20, "magnetic_order": "none"}, "notes_on_the_results": {"notes": ["The bands are r²SCAN's, corrected by a fit to HSE06's own levels at 58 k-points. Near the edges the fit misses a point that is left out of it by about 3 meV, on average.", "The bands have a gap of 5.14 eV, against a gap of 4.07 eV in r²SCAN with spin–orbit coupling.", "Within 0.3 eV of their top, the valence bands have maxima at Γ (one valley, shared by 2 bands) and at Γ (one valley, 0.06 eV lower).", "The highest power factor is sought among the dopings of 10¹⁷ to 10²¹ per cm³ that give the coefficient the carriers' own sign, and leave the Fermi level within 0.5 eV of the gap. At 300, 600 and 900 K it is still rising at one of those limits."], "on_the_method": {"known_error": "In our only tests with gaps over 1 eV in r²SCAN, on three oxides and TiCoSb, whose gaps reach 2.2 eV, it fell short of all 14 measured coefficients, typically by a third."}}, "run_times": {"this_property": ["r²SCAN+SOC single point with band energies, 6 runs (10 atoms, 81 k-points): from 9 s (bands at 12 k-points) to 23 s (bands at 98 k-points) on 16 vCPUs (AMD EPYC), summing to 1.9 min.", "Gaussian-process model of a hybrid's correction to the bands, 3 runs: 3 to 5 s each on 4 vCPUs (AMD EPYC), summing to 12 s.", "HSE06+SOC single point with band energies, 2 runs (10 atoms, 30 k-points, light settings): 59 s (bands at 20 k-points) and 1.7 min (bands at 26 k-points) on 16 vCPUs (AMD EPYC).", "BoltzTraP2, band interpolation and Boltzmann transport (10 atoms, 13 bands, 497 irreducible k-points): 7 s on 4 vCPUs (AMD EPYC).", "BoltzTraP2, band interpolation and search for valleys (10 atoms, 13 bands, 497 irreducible k-points): 5 s on 4 vCPUs (AMD EPYC).", "Together these used 75 vCPU-minutes."]}}